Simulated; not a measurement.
{"material": "amorphous Si₀.₉Tm₀.₁O₁.₉₅ on 4H-SiC", "family": "amorphous insulators on GaN and silicon carbide", "design": {"channel": "4H-SiC", "host": "Si", "guest": "Tm", "share": 0.1, "nitrogen": 0}, "what": "one periodic stack of amorphous Si₀.₉Tm₀.₁O₁.₉₅ and 4H-SiC(0001), with two interfaces", "formula": "Tm4C120H24O82Si152", "method": "Quenched from the melt with the learned potential PET-MAD, and partly relaxed in r²SCAN (our DFT code) with the channel's inner planes held. The barriers use this stack's line-up, HSE06 edges for the channel, and dielectric-dependent PBE0 edges for the vibrating glass. The channel is two mirrored halves, whose backs are capped with hydrogen and face each other across a gap.", "check_against_measurements": {"summary": "Barriers for holes were compared with 18 photoemission values from three groups, mostly of simple oxides on GaN. A change of insulator within one group's values was 0.63 eV off, against 1.03 eV for predicting no change, but among the metal oxides alone it was hardly better than predicting no change. Barriers for electrons failed the same check (1.6 eV off, no better than no change), and oxynitrides, the interface's own dipole and the other properties are unchecked.", "properties": {"barrier for holes": {"bar": "missed, with an error in a change of 0.63 eV, where 0.5 was allowed and predicting no change gives 1.03", "least_change_taken_as_resolved": "0.65 eV"}}, "failed": {"barrier for electrons": "an error in a change of 1.63 eV, against a bar of 0.50 and 1.60 for predicting no change"}}, "known_limit": "Against 12 measured cases on GaN and SiC, ten of this method's conduction edges were within about 0.8 eV, as often high as low. MgO's was about 3 eV too low, and that of an oxide of Al and Ti 1.5 eV too high. So a change in the barrier for electrons between insulators was no better than predicting none. Where our DFT code holds a lanthanide's 4f shell in the core, it uses pslibrary's PAW files with an added f projector. That projector was set by agreement with VASP, so a repeat in VASP isn't wholly independent.", "caveats": ["The learned potential treated Tm as Lu. DFT has Tm with its 4f shell in the core, so the edges leave out any 4f levels.", "By our own rule, a cell is partly crystallised if its cations' strongest Bragg peak is over half a perfect crystal's. Glassy ones have 0.15 to 0.4 of it, and some lie between.", "The hybrid's gaps of these glasses can miss those of real films by about 2 eV either way. Silica's is 9.9 eV against a measured 8.9 (Afanas'ev and Stesmans, 2000), and MgO's barriers on GaN are 2.3 eV for holes and 0.1 for electrons, against a measured 1.2 and 2.8 (Supardan and colleagues, 2019)."], "against_photoemission": "This very pair wasn't compared. In the check's SiO₂ on 4H-SiC, the insulator's conduction edge over the channel's valence edge is 0.13 eV above one group's measured value, and the barrier for holes is 0.88 eV above one group's measured value. This design may miss by another amount.", "quench_ps": 13.8, "partly_crystallised": false, "strongest_bragg_peak_of_the_cations": 0.24, "barriers_ev": {"electrons": 2.329, "holes": 3.466}, "r2scan_gap_at_one_k_point_ev": 3.134, "largest_force_left_ev_angstrom": 0.117, "structure_from_learned_potential": {"lattice_angstrom": [[9.228, 5.328, 0.0], [-9.228, 5.328, 0.0], [0.0, 0.0, 45.615]], "sites_fractional": [["Si", 0.9893, 0.4971, 0.6019], ["Si", 0.1665, 0.8391, 0.5978], ["Si", 0.9956, 0.9998, 0.6005], ["Si", 0.1672, 0.3341, 0.6037], ["Si", 0.3266, 0.6751, 0.6029], ["Si", 0.333, 0.1668, 0.5979], ["Si", 0.4981, 0.4958, 0.6018], ["Si", 0.6652, 0.8334, 0.5997], ["Si", 0.5025, 0.0054, 0.599], ["Si", 0.6598, 0.336, 0.6003], ["Si", 0.8372, 0.6682, 0.601], ["Si", 0.8316, 0.1631, 0.6015], ["C", 0.159, 0.6649, 0.5873], ["C", 0.3352, 0.0017, 0.5849], ["C", 0.1635, 0.1674, 0.5876], ["C", 0.332, 0.5051, 0.59], ["C", 0.4972, 0.8338, 0.5874], ["C", 0.4966, 0.3343, 0.5847], ["C", 0.6661, 0.6651, 0.5884], ["C", 0.831, 0.9998, 0.5856], ["C", 0.6696, 0.1717, 0.5872], ["C", 0.8289, 0.4997, 0.5865], ["C", 0.9984, 0.8363, 0.5862], ["C", 0.9993, 0.3336, 0.5894], ["Si", 0.1651, 0.6655, 0.5457], ["Si", 0.3341, 0.0005, 0.5445], ["Si", 0.1657, 0.1672, 0.5458], ["Si", 0.3328, 0.501, 0.5469], ["Si", 0.4991, 0.8329, 0.5457], ["Si", 0.4998, 0.3339, 0.5447], ["Si", 0.6666, 0.6658, 0.5461], ["Si", 0.8331, 0.0001, 0.5451], ["Si", 0.6676, 0.1679, 0.5456], ["Si", 0.8325, 0.4999, 0.5455], ["Si", 0.9992, 0.8338, 0.5452], ["Si", 0.0001, 0.3334, 0.5466], ["C", 0.1667, 0.5, 0.5319], ["C", 0.3333, 0.8333, 0.5319], ["C", 0.1667, 1.0, 0.5319], ["C", 0.3333, 0.3333, 0.5319], ["C", 0.5, 0.6667, 0.5319], ["C", 0.5, 0.1667, 0.5319], ["C", 0.6667, 0.5, 0.5319], ["C", 0.8333, 0.8333, 0.5319], ["C", 0.6667, 1.0, 0.5319], ["C", 0.8333, 0.3333, 0.5319], ["C", 0.0, 0.6667, 0.5319], ["C", 0.0, 0.1667, 0.5319], ["Si", 0.1667, 0.5, 0.4904], ["Si", 0.3333, 0.8333, 0.4904], ["Si", 0.1667, 1.0, 0.4904], ["Si", 0.3333, 0.3333, 0.4904], ["Si", 0.5, 0.6667, 0.4904], ["Si", 0.5, 0.1667, 0.4904], ["Si", 0.6667, 0.5, 0.4904], ["Si", 0.8333, 0.8333, 0.4904], ["Si", 0.6667, 1.0, 0.4904], ["Si", 0.8333, 0.3333, 0.4904], ["Si", 0.0, 0.6667, 0.4904], ["Si", 0.0, 0.1667, 0.4904], ["C", 0.1667, 0.6667, 0.4765], ["C", 0.3333, 0.0, 0.4765], ["C", 0.1667, 0.1667, 0.4765], ["C", 0.3333, 0.5, 0.4765], ["C", 0.5, 0.8333, 0.4765], ["C", 0.5, 0.3333, 0.4765], ["C", 0.6667, 0.6667, 0.4765], ["C", 0.8333, 0.0, 0.4765], ["C", 0.6667, 0.1667, 0.4765], ["C", 0.8333, 0.5, 0.4765], ["C", 0.0, 0.8333, 0.4765], ["C", 0.0, 0.3333, 0.4765], ["Si", 0.1667, 0.6667, 0.4352], ["Si", 0.3333, 0.0, 0.4352], ["Si", 0.1667, 0.1667, 0.4352], ["Si", 0.3333, 0.5, 0.4352], ["Si", 0.5, 0.8333, 0.4352], ["Si", 0.5, 0.3333, 0.4352], ["Si", 0.6667, 0.6667, 0.4352], ["Si", 0.8333, 0.0, 0.4352], ["Si", 0.6667, 0.1667, 0.4352], ["Si", 0.8333, 0.5, 0.4352], ["Si", 0.0, 0.8333, 0.4352], ["Si", 0.0, 0.3333, 0.4352], ["C", 1.0, 0.5, 0.4215], ["C", 0.1667, 0.8333, 0.4215], ["C", 0.0, 0.0, 0.4215], ["C", 0.1667, 0.3333, 0.4215], ["C", 0.3333, 0.6667, 0.4215], ["C", 0.3333, 0.1667, 0.4215], ["C", 0.5, 0.5, 0.4215], ["C", 0.6667, 0.8333, 0.4215], ["C", 0.5, 1.0, 0.4215], ["C", 0.6667, 0.3333, 0.4215], ["C", 0.8333, 0.6667, 0.4215], ["C", 0.8333, 0.1667, 0.4215], ["Si", 1.0, 0.5, 0.38], ["Si", 0.1667, 0.8333, 0.38], ["Si", 0.0, 0.0, 0.38], ["Si", 0.1667, 0.3333, 0.38], ["Si", 0.3333, 0.6667, 0.38], ["Si", 0.3333, 0.1667, 0.38], ["Si", 0.5, 0.5, 0.38], ["Si", 0.6667, 0.8333, 0.38], ["Si", 0.5, 1.0, 0.38], ["Si", 0.6667, 0.3333, 0.38], ["Si", 0.8333, 0.6667, 0.38], ["Si", 0.8333, 0.1667, 0.38], ["C", 0.1667, 0.6667, 0.3662], ["C", 0.3333, 0.0, 0.3662], ["C", 0.1667, 0.1667, 0.3662], ["C", 0.3333, 0.5, 0.3662], ["C", 0.5, 0.8333, 0.3662], ["C", 0.5, 0.3333, 0.3662], ["C", 0.6667, 0.6667, 0.3662], ["C", 0.8333, 0.0, 0.3662], ["C", 0.6667, 0.1667, 0.3662], ["C", 0.8333, 0.5, 0.3662], ["C", 0.0, 0.8333, 0.3662], ["C", 0.0, 0.3333, 0.3662], ["H", 0.1667, 0.6667, 0.3427], ["H", 0.3333, 0.0, 0.3427], ["H", 0.1667, 0.1667, 0.3427], ["H", 0.3333, 0.5, 0.3427], ["H", 0.5, 0.8333, 0.3427], ["H", 0.5, 0.3333, 0.3427], ["H", 0.6667, 0.6667, 0.3427], ["H", 0.8333, 0.0, 0.3427], ["H", 0.6667, 0.1667, 0.3427], ["H", 0.8333, 0.5, 0.3427], ["H", 0.0, 0.8333, 0.3427], ["H", 0.0, 0.3333, 0.3427], ["Si", 0.9958, 0.5004, 0.9984], ["Si", 0.1669, 0.8409, 0.0007], ["Si", 0.0039, 0.0029, 0.0007], ["Si", 0.176, 0.3377, 0.9987], ["Si", 0.3357, 0.6692, 0.9999], ["Si", 0.3396, 0.174, 0.0009], ["Si", 0.5039, 0.5044, 0.0019], ["Si", 0.671, 0.8382, 0.0008], ["Si", 0.4973, 0.9948, 0.998], ["Si", 0.6679, 0.3365, 0.0006], ["Si", 0.8335, 0.6695, 0.002], ["Si", 0.8433, 0.17, 0.9987], ["C", 0.1654, 0.6691, 0.0119], ["C", 0.3375, 0.0047, 0.0134], ["C", 0.17, 0.1699, 0.0139], ["C", 0.3356, 0.5035, 0.0142], ["C", 0.502, 0.8348, 0.014], ["C", 0.5043, 0.3373, 0.0151], ["C", 0.6683, 0.6708, 0.0146], ["C", 0.838, 0.004, 0.0139], ["C", 0.6692, 0.1656, 0.0111], ["C", 0.8342, 0.5018, 0.0145], ["C", 0.0001, 0.8359, 0.015], ["C", 0.0067, 0.3385, 0.0122], ["Si", 0.1659, 0.6666, 0.0545], ["Si", 0.3345, 0.001, 0.055], ["Si", 0.1671, 0.1674, 0.0552], ["Si", 0.3332, 0.5005, 0.0553], ["Si", 0.5003, 0.8336, 0.0552], ["Si", 0.5007, 0.3338, 0.0558], ["Si", 0.6666, 0.6674, 0.0558], ["Si", 0.8342, 0.001, 0.0553], ["Si", 0.6669, 0.1658, 0.0542], ["Si", 0.8337, 0.5002, 0.0555], ["Si", 0.0001, 0.8339, 0.0558], ["Si", 0.0015, 0.3344, 0.0545], ["C", 0.1667, 0.5, 0.0689], ["C", 0.3333, 0.8333, 0.0689], ["C", 0.1667, 1.0, 0.0689], ["C", 0.3333, 0.3333, 0.0689], ["C", 0.5, 0.6667, 0.0689], ["C", 0.5, 0.1667, 0.0689], ["C", 0.6667, 0.5, 0.0689], ["C", 0.8333, 0.8333, 0.0689], ["C", 0.6667, 1.0, 0.0689], ["C", 0.8333, 0.3333, 0.0689], ["C", 0.0, 0.6667, 0.0689], ["C", 0.0, 0.1667, 0.0689], ["Si", 0.1667, 0.5, 0.1104], ["Si", 0.3333, 0.8333, 0.1104], ["Si", 0.1667, 1.0, 0.1104], ["Si", 0.3333, 0.3333, 0.1104], ["Si", 0.5, 0.6667, 0.1104], ["Si", 0.5, 0.1667, 0.1104], ["Si", 0.6667, 0.5, 0.1104], ["Si", 0.8333, 0.8333, 0.1104], ["Si", 0.6667, 1.0, 0.1104], ["Si", 0.8333, 0.3333, 0.1104], ["Si", 0.0, 0.6667, 0.1104], ["Si", 0.0, 0.1667, 0.1104], ["C", 0.1667, 0.6667, 0.1242], ["C", 0.3333, 0.0, 0.1242], ["C", 0.1667, 0.1667, 0.1242], ["C", 0.3333, 0.5, 0.1242], ["C", 0.5, 0.8333, 0.1242], ["C", 0.5, 0.3333, 0.1242], ["C", 0.6667, 0.6667, 0.1242], ["C", 0.8333, 0.0, 0.1242], ["C", 0.6667, 0.1667, 0.1242], ["C", 0.8333, 0.5, 0.1242], ["C", 0.0, 0.8333, 0.1242], ["C", 0.0, 0.3333, 0.1242], ["Si", 0.1667, 0.6667, 0.1656], ["Si", 0.3333, 0.0, 0.1656], ["Si", 0.1667, 0.1667, 0.1656], ["Si", 0.3333, 0.5, 0.1656], ["Si", 0.5, 0.8333, 0.1656], ["Si", 0.5, 0.3333, 0.1656], ["Si", 0.6667, 0.6667, 0.1656], ["Si", 0.8333, 0.0, 0.1656], ["Si", 0.6667, 0.1667, 0.1656], ["Si", 0.8333, 0.5, 0.1656], ["Si", 0.0, 0.8333, 0.1656], ["Si", 0.0, 0.3333, 0.1656], ["C", 1.0, 0.5, 0.1793], ["C", 0.1667, 0.8333, 0.1793], ["C", 0.0, 0.0, 0.1793], ["C", 0.1667, 0.3333, 0.1793], ["C", 0.3333, 0.6667, 0.1793], ["C", 0.3333, 0.1667, 0.1793], ["C", 0.5, 0.5, 0.1793], ["C", 0.6667, 0.8333, 0.1793], ["C", 0.5, 1.0, 0.1793], ["C", 0.6667, 0.3333, 0.1793], ["C", 0.8333, 0.6667, 0.1793], ["C", 0.8333, 0.1667, 0.1793], ["Si", 1.0, 0.5, 0.2208], ["Si", 0.1667, 0.8333, 0.2208], ["Si", 0.0, 0.0, 0.2208], ["Si", 0.1667, 0.3333, 0.2208], ["Si", 0.3333, 0.6667, 0.2208], ["Si", 0.3333, 0.1667, 0.2208], ["Si", 0.5, 0.5, 0.2208], ["Si", 0.6667, 0.8333, 0.2208], ["Si", 0.5, 1.0, 0.2208], ["Si", 0.6667, 0.3333, 0.2208], ["Si", 0.8333, 0.6667, 0.2208], ["Si", 0.8333, 0.1667, 0.2208], ["C", 0.1667, 0.6667, 0.2346], ["C", 0.3333, 0.0, 0.2346], ["C", 0.1667, 0.1667, 0.2346], ["C", 0.3333, 0.5, 0.2346], ["C", 0.5, 0.8333, 0.2346], ["C", 0.5, 0.3333, 0.2346], ["C", 0.6667, 0.6667, 0.2346], ["C", 0.8333, 0.0, 0.2346], ["C", 0.6667, 0.1667, 0.2346], ["C", 0.8333, 0.5, 0.2346], ["C", 0.0, 0.8333, 0.2346], ["C", 0.0, 0.3333, 0.2346], ["H", 0.1667, 0.6667, 0.2581], ["H", 0.3333, 0.0, 0.2581], ["H", 0.1667, 0.1667, 0.2581], ["H", 0.3333, 0.5, 0.2581], ["H", 0.5, 0.8333, 0.2581], ["H", 0.5, 0.3333, 0.2581], ["H", 0.6667, 0.6667, 0.2581], ["H", 0.8333, 0.0, 0.2581], ["H", 0.6667, 0.1667, 0.2581], ["H", 0.8333, 0.5, 0.2581], ["H", 0.0, 0.8333, 0.2581], ["H", 0.0, 0.3333, 0.2581], ["O", 0.4031, 0.3737, 0.9167], ["O", 0.0884, 0.9875, 0.7734], ["O", 0.075, 0.3909, 0.7427], ["Si", 0.6491, 0.9223, 0.7009], ["Si", 0.8279, 0.681, 0.9315], ["Si", 0.3806, 0.9021, 0.8388], ["O", 0.1277, 0.0374, 0.7154], ["O", 0.4672, 0.7346, 0.7825], ["Si", 0.5375, 0.4722, 0.7453], ["O", 0.1705, 0.3278, 0.6397], ["O", 0.4625, 0.5671, 0.8753], ["O", 0.8588, 0.9392, 0.8354], ["Si", 0.1332, 0.1499, 0.7832], ["Si", 0.6693, 0.1451, 0.8102], ["O", 0.1264, 0.9921, 0.8484], ["O", 0.3409, 0.6772, 0.9643], ["O", 0.9595, 0.5324, 0.729], ["Si", 0.1054, 0.5523, 0.744], ["O", 0.6101, 0.4277, 0.8738], ["O", 0.3519, 0.2036, 0.9653], ["O", 0.0527, 0.2043, 0.8527], ["O", 0.7935, 0.0135, 0.9172], ["O", 0.4614, 0.5453, 0.7256], ["O", 0.6854, 0.8502, 0.9656], ["Si", 0.4751, 0.3081, 0.6518], ["O", 0.7989, 0.9546, 0.6846], ["O", 0.9606, 0.4823, 0.9626], ["Si", 0.8716, 0.1809, 0.9279], ["Si", 0.3534, 0.5908, 0.8543], ["Si", 0.8633, 0.607, 0.7224], ["O", 0.6356, 0.3398, 0.6355], ["O", 0.9721, 0.9933, 0.6365], ["O", 0.6494, 0.926, 0.7361], ["O", 0.9134, 0.1123, 0.7399], ["O", 0.2112, 0.3423, 0.963], ["O", 0.8768, 0.1759, 0.9634], ["Si", 0.8109, 0.409, 0.9426], ["Si", 0.2372, 0.7883, 0.6567], ["Si", 0.2312, 0.353, 0.6732], ["O", 0.7179, 0.1129, 0.7782], ["O", 0.6741, 0.3485, 0.9648], ["O", 0.0127, 0.0013, 0.9646], ["Si", 0.9125, 0.1059, 0.8291], ["O", 0.3769, 0.9896, 0.8659], ["Si", 0.6807, 0.8525, 0.9301], ["O", 0.0195, 0.2687, 0.9078], ["O", 0.1958, 0.4859, 0.8693], ["O", 0.2429, 0.2027, 0.811], ["O", 0.9875, 0.8099, 0.9225], ["O", 0.2698, 0.7891, 0.9197], ["O", 0.1908, 0.2484, 0.7544], ["O", 0.6822, 0.8488, 0.6353], ["O", 0.2895, 0.5193, 0.682], ["Tm", 0.3507, 0.1401, 0.7133], ["O", 0.8243, 0.5667, 0.6874], ["O", 0.1034, 0.2583, 0.6967], ["O", 0.7918, 0.8984, 0.7795], ["Si", 0.0721, 0.8283, 0.8316], ["O", 0.021, 0.7143, 0.8581], ["O", 0.503, 0.1976, 0.6766], ["O", 0.9168, 0.3682, 0.8655], ["O", 0.866, 0.6727, 0.6364], ["O", 0.274, 0.6555, 0.7286], ["Tm", 0.79, 0.4538, 0.8516], ["O", 0.5088, 0.7689, 0.6934], ["Si", 0.4928, 0.6166, 0.7985], ["Tm", 0.3303, 0.815, 0.7724], ["Si", 0.3952, 0.8128, 0.9411], ["Si", 0.505, 0.0506, 0.668], ["O", 0.8301, 0.1341, 0.6372], ["O", 0.206, 0.0472, 0.9189], ["O", 0.3466, 0.1721, 0.6331], ["O", 0.3237, 0.2768, 0.8658], ["O", 0.7908, 0.2748, 0.9226], ["Si", 0.07, 0.2468, 0.7315], ["Tm", 0.1897, 0.879, 0.8918], ["O", 0.7115, 0.5544, 0.7388], ["O", 0.491, 0.4635, 0.6371], ["O", 0.7172, 0.7292, 0.9188], ["O", 0.6896, 0.3, 0.8175], ["Si", 0.9297, 0.5996, 0.6593], ["O", 0.2289, 0.8514, 0.8174], ["O", 0.649, 0.6878, 0.8168], ["O", 0.3573, 0.3083, 0.6787], ["O", 0.5215, 0.8146, 0.9207], ["O", 0.1794, 0.8602, 0.6329], ["O", 0.4739, 0.9617, 0.9624], ["O", 0.8099, 0.5283, 0.9201], ["O", 0.3819, 0.7547, 0.8488], ["Si", 0.3855, 0.6215, 0.7087], ["O", 0.347, 0.9172, 0.6789], ["O", 0.4957, 0.4928, 0.9662], ["O", 0.3111, 0.7085, 0.6382], ["O", 0.9599, 0.4912, 0.6377], ["O", 0.0907, 0.6872, 0.6748], ["Si", 0.044, 0.344, 0.8757], ["O", 0.4739, 0.3045, 0.7401], ["Si", 0.8056, 0.8207, 0.8089], ["Si", 0.1999, 0.1683, 0.8452], ["Si", 0.826, 0.9864, 0.6499], ["O", 0.7771, 0.1265, 0.8334], ["O", 0.5144, 0.017, 0.6344], ["Si", 0.1021, 0.9479, 0.944], ["O", 0.5029, 0.9994, 0.8138], ["O", 0.2659, 0.9372, 0.7434], ["O", 0.8268, 0.6716, 0.9667], ["O", 0.1631, 0.868, 0.9658], ["O", 0.9321, 0.7747, 0.8098], ["O", 0.9639, 0.7724, 0.7334], ["O", 0.363, 0.5294, 0.8224], ["Si", 0.7733, 0.0172, 0.7602], ["Si", 0.1047, 0.9252, 0.7409], ["O", 0.5049, 0.4994, 0.7785], ["Si", 0.3616, 0.3497, 0.9506], ["Si", 0.4605, 0.4156, 0.883], ["O", 0.626, 0.0523, 0.6888], ["O", 0.1324, 0.6321, 0.7748], ["O", 0.9944, 0.1578, 0.7977]]}, "structure_after_r2scan": {"lattice_angstrom": [[9.228, 5.328, 0.0], [-9.228, 5.328, 0.0], [0.0, 0.0, 45.615]], "sites_fractional": [["Si", 0.9902, 0.4958, 0.6017], ["Si", 0.1667, 0.8376, 0.5978], ["Si", 0.9957, 0.998, 0.6004], ["Si", 0.1667, 0.3309, 0.6036], ["Si", 0.3268, 0.673, 0.6028], ["Si", 0.3333, 0.1646, 0.5977], ["Si", 0.4978, 0.4938, 0.6021], ["Si", 0.6649, 0.8314, 0.5996], ["Si", 0.5025, 0.0032, 0.5988], ["Si", 0.6608, 0.3349, 0.6], ["Si", 0.8376, 0.6666, 0.6011], ["Si", 0.8312, 0.1614, 0.6015], ["C", 0.1597, 0.6638, 0.5872], ["C", 0.3353, 0.9999, 0.5849], ["C", 0.164, 0.1655, 0.5875], ["C", 0.3318, 0.5032, 0.5904], ["C", 0.4972, 0.832, 0.5874], ["C", 0.4967, 0.333, 0.5847], ["C", 0.666, 0.6633, 0.5886], ["C", 0.8309, 0.9983, 0.5856], ["C", 0.6693, 0.1701, 0.5872], ["C", 0.8297, 0.4985, 0.5864], ["C", 0.9986, 0.8348, 0.5863], ["C", 0.9994, 0.3318, 0.5895], ["Si", 0.1651, 0.6653, 0.5458], ["Si", 0.3341, 0.0001, 0.5445], ["Si", 0.1657, 0.1666, 0.5458], ["Si", 0.3329, 0.5007, 0.5469], ["Si", 0.499, 0.8325, 0.5457], ["Si", 0.4998, 0.3337, 0.5447], ["Si", 0.6665, 0.6653, 0.5462], ["Si", 0.833, 0.9999, 0.5451], ["Si", 0.6677, 0.1677, 0.5456], ["Si", 0.8326, 0.4997, 0.5455], ["Si", 0.9992, 0.8336, 0.5452], ["Si", 1.0, 0.3329, 0.5466], ["C", 0.1667, 0.5, 0.5319], ["C", 0.3333, 0.8333, 0.5319], ["C", 0.1667, 1.0, 0.5319], ["C", 0.3333, 0.3333, 0.5319], ["C", 0.5, 0.6667, 0.5319], ["C", 0.5, 0.1667, 0.5319], ["C", 0.6667, 0.5, 0.5319], ["C", 0.8333, 0.8333, 0.5319], ["C", 0.6667, 1.0, 0.5319], ["C", 0.8333, 0.3333, 0.5319], ["C", 0.0, 0.6667, 0.5319], ["C", 0.0, 0.1667, 0.5319], ["Si", 0.1667, 0.5, 0.4904], ["Si", 0.3333, 0.8333, 0.4904], ["Si", 0.1667, 1.0, 0.4904], ["Si", 0.3333, 0.3333, 0.4904], ["Si", 0.5, 0.6667, 0.4904], ["Si", 0.5, 0.1667, 0.4904], ["Si", 0.6667, 0.5, 0.4904], ["Si", 0.8333, 0.8333, 0.4904], ["Si", 0.6667, 1.0, 0.4904], ["Si", 0.8333, 0.3333, 0.4904], ["Si", 0.0, 0.6667, 0.4904], ["Si", 0.0, 0.1667, 0.4904], ["C", 0.1667, 0.6667, 0.4765], ["C", 0.3333, 0.0, 0.4765], ["C", 0.1667, 0.1667, 0.4765], ["C", 0.3333, 0.5, 0.4765], ["C", 0.5, 0.8333, 0.4765], ["C", 0.5, 0.3333, 0.4765], ["C", 0.6667, 0.6667, 0.4765], ["C", 0.8333, 0.0, 0.4765], ["C", 0.6667, 0.1667, 0.4765], ["C", 0.8333, 0.5, 0.4765], ["C", 0.0, 0.8333, 0.4765], ["C", 0.0, 0.3333, 0.4765], ["Si", 0.1667, 0.6667, 0.4352], ["Si", 0.3333, 0.0, 0.4352], ["Si", 0.1667, 0.1667, 0.4352], ["Si", 0.3333, 0.5, 0.4352], ["Si", 0.5, 0.8333, 0.4352], ["Si", 0.5, 0.3333, 0.4352], ["Si", 0.6667, 0.6667, 0.4352], ["Si", 0.8333, 0.0, 0.4352], ["Si", 0.6667, 0.1667, 0.4352], ["Si", 0.8333, 0.5, 0.4352], ["Si", 0.0, 0.8333, 0.4352], ["Si", 0.0, 0.3333, 0.4352], ["C", 1.0, 0.5, 0.4215], ["C", 0.1667, 0.8333, 0.4215], ["C", 0.0, 0.0, 0.4215], ["C", 0.1667, 0.3333, 0.4215], ["C", 0.3333, 0.6667, 0.4215], ["C", 0.3333, 0.1667, 0.4215], ["C", 0.5, 0.5, 0.4215], ["C", 0.6667, 0.8333, 0.4215], ["C", 0.5, 1.0, 0.4215], ["C", 0.6667, 0.3333, 0.4215], ["C", 0.8333, 0.6667, 0.4215], ["C", 0.8333, 0.1667, 0.4215], ["Si", 1.0, 0.5, 0.38], ["Si", 0.1667, 0.8333, 0.38], ["Si", 0.0, 0.0, 0.38], ["Si", 0.1667, 0.3333, 0.38], ["Si", 0.3333, 0.6667, 0.38], ["Si", 0.3333, 0.1667, 0.38], ["Si", 0.5, 0.5, 0.38], ["Si", 0.6667, 0.8333, 0.38], ["Si", 0.5, 1.0, 0.38], ["Si", 0.6667, 0.3333, 0.38], ["Si", 0.8333, 0.6667, 0.38], ["Si", 0.8333, 0.1667, 0.38], ["C", 0.1667, 0.6667, 0.3662], ["C", 0.3333, 0.0, 0.3662], ["C", 0.1667, 0.1667, 0.3662], ["C", 0.3333, 0.5, 0.3662], ["C", 0.5, 0.8333, 0.3662], ["C", 0.5, 0.3333, 0.3662], ["C", 0.6667, 0.6667, 0.3662], ["C", 0.8333, 0.0, 0.3662], ["C", 0.6667, 0.1667, 0.3662], ["C", 0.8333, 0.5, 0.3662], ["C", 0.0, 0.8333, 0.3662], ["C", 0.0, 0.3333, 0.3662], ["H", 0.1667, 0.6667, 0.3427], ["H", 0.3333, 0.0, 0.3427], ["H", 0.1667, 0.1667, 0.3427], ["H", 0.3333, 0.5, 0.3427], ["H", 0.5, 0.8333, 0.3427], ["H", 0.5, 0.3333, 0.3427], ["H", 0.6667, 0.6667, 0.3427], ["H", 0.8333, 0.0, 0.3427], ["H", 0.6667, 0.1667, 0.3427], ["H", 0.8333, 0.5, 0.3427], ["H", 0.0, 0.8333, 0.3427], ["H", 0.0, 0.3333, 0.3427], ["Si", 0.9951, 0.4977, 0.9987], ["Si", 0.1655, 0.8374, 0.0009], ["Si", 0.0029, 0.9999, 0.0006], ["Si", 0.1744, 0.3345, 0.999], ["Si", 0.3348, 0.6658, 0.0005], ["Si", 0.3377, 0.17, 0.0012], ["Si", 0.5023, 0.5008, 0.0017], ["Si", 0.6691, 0.8345, 0.0009], ["Si", 0.4956, 0.9911, 0.9981], ["Si", 0.6672, 0.3333, 0.0005], ["Si", 0.8321, 0.6664, 0.002], ["Si", 0.8411, 0.1664, 0.999], ["C", 0.1648, 0.6664, 0.0121], ["C", 0.3362, 0.0015, 0.0135], ["C", 0.1683, 0.1667, 0.0141], ["C", 0.3346, 0.5006, 0.0144], ["C", 0.5013, 0.8321, 0.0142], ["C", 0.5036, 0.3343, 0.015], ["C", 0.6668, 0.6676, 0.0145], ["C", 0.8366, 0.0007, 0.0138], ["C", 0.6677, 0.1628, 0.0111], ["C", 0.8332, 0.4994, 0.0144], ["C", 0.9987, 0.8328, 0.0149], ["C", 0.0051, 0.3355, 0.0122], ["Si", 0.1656, 0.6661, 0.0545], ["Si", 0.3343, 0.0005, 0.055], ["Si", 0.1666, 0.1667, 0.0552], ["Si", 0.3332, 0.5, 0.0553], ["Si", 0.5003, 0.8333, 0.0552], ["Si", 0.5008, 0.3334, 0.0557], ["Si", 0.6661, 0.6667, 0.0556], ["Si", 0.8341, 0.0003, 0.0552], ["Si", 0.6664, 0.1651, 0.0542], ["Si", 0.8334, 0.4998, 0.0554], ["Si", 0.9997, 0.8333, 0.0557], ["Si", 0.0014, 0.3339, 0.0545], ["C", 0.1667, 0.5, 0.0689], ["C", 0.3333, 0.8333, 0.0689], ["C", 0.1667, 1.0, 0.0689], ["C", 0.3333, 0.3333, 0.0689], ["C", 0.5, 0.6667, 0.0689], ["C", 0.5, 0.1667, 0.0689], ["C", 0.6667, 0.5, 0.0689], ["C", 0.8333, 0.8333, 0.0689], ["C", 0.6667, 1.0, 0.0689], ["C", 0.8333, 0.3333, 0.0689], ["C", 0.0, 0.6667, 0.0689], ["C", 0.0, 0.1667, 0.0689], ["Si", 0.1667, 0.5, 0.1104], ["Si", 0.3333, 0.8333, 0.1104], ["Si", 0.1667, 1.0, 0.1104], ["Si", 0.3333, 0.3333, 0.1104], ["Si", 0.5, 0.6667, 0.1104], ["Si", 0.5, 0.1667, 0.1104], ["Si", 0.6667, 0.5, 0.1104], ["Si", 0.8333, 0.8333, 0.1104], ["Si", 0.6667, 1.0, 0.1104], ["Si", 0.8333, 0.3333, 0.1104], ["Si", 0.0, 0.6667, 0.1104], ["Si", 0.0, 0.1667, 0.1104], ["C", 0.1667, 0.6667, 0.1242], ["C", 0.3333, 0.0, 0.1242], ["C", 0.1667, 0.1667, 0.1242], ["C", 0.3333, 0.5, 0.1242], ["C", 0.5, 0.8333, 0.1242], ["C", 0.5, 0.3333, 0.1242], ["C", 0.6667, 0.6667, 0.1242], ["C", 0.8333, 0.0, 0.1242], ["C", 0.6667, 0.1667, 0.1242], ["C", 0.8333, 0.5, 0.1242], ["C", 0.0, 0.8333, 0.1242], ["C", 0.0, 0.3333, 0.1242], ["Si", 0.1667, 0.6667, 0.1656], ["Si", 0.3333, 0.0, 0.1656], ["Si", 0.1667, 0.1667, 0.1656], ["Si", 0.3333, 0.5, 0.1656], ["Si", 0.5, 0.8333, 0.1656], ["Si", 0.5, 0.3333, 0.1656], ["Si", 0.6667, 0.6667, 0.1656], ["Si", 0.8333, 0.0, 0.1656], ["Si", 0.6667, 0.1667, 0.1656], ["Si", 0.8333, 0.5, 0.1656], ["Si", 0.0, 0.8333, 0.1656], ["Si", 0.0, 0.3333, 0.1656], ["C", 1.0, 0.5, 0.1793], ["C", 0.1667, 0.8333, 0.1793], ["C", 0.0, 0.0, 0.1793], ["C", 0.1667, 0.3333, 0.1793], ["C", 0.3333, 0.6667, 0.1793], ["C", 0.3333, 0.1667, 0.1793], ["C", 0.5, 0.5, 0.1793], ["C", 0.6667, 0.8333, 0.1793], ["C", 0.5, 1.0, 0.1793], ["C", 0.6667, 0.3333, 0.1793], ["C", 0.8333, 0.6667, 0.1793], ["C", 0.8333, 0.1667, 0.1793], ["Si", 1.0, 0.5, 0.2208], ["Si", 0.1667, 0.8333, 0.2208], ["Si", 0.0, 0.0, 0.2208], ["Si", 0.1667, 0.3333, 0.2208], ["Si", 0.3333, 0.6667, 0.2208], ["Si", 0.3333, 0.1667, 0.2208], ["Si", 0.5, 0.5, 0.2208], ["Si", 0.6667, 0.8333, 0.2208], ["Si", 0.5, 1.0, 0.2208], ["Si", 0.6667, 0.3333, 0.2208], ["Si", 0.8333, 0.6667, 0.2208], ["Si", 0.8333, 0.1667, 0.2208], ["C", 0.1667, 0.6667, 0.2346], ["C", 0.3333, 0.0, 0.2346], ["C", 0.1667, 0.1667, 0.2346], ["C", 0.3333, 0.5, 0.2346], ["C", 0.5, 0.8333, 0.2346], ["C", 0.5, 0.3333, 0.2346], ["C", 0.6667, 0.6667, 0.2346], ["C", 0.8333, 0.0, 0.2346], ["C", 0.6667, 0.1667, 0.2346], ["C", 0.8333, 0.5, 0.2346], ["C", 0.0, 0.8333, 0.2346], ["C", 0.0, 0.3333, 0.2346], ["H", 0.1667, 0.6667, 0.2581], ["H", 0.3333, 0.0, 0.2581], ["H", 0.1667, 0.1667, 0.2581], ["H", 0.3333, 0.5, 0.2581], ["H", 0.5, 0.8333, 0.2581], ["H", 0.5, 0.3333, 0.2581], ["H", 0.6667, 0.6667, 0.2581], ["H", 0.8333, 0.0, 0.2581], ["H", 0.6667, 0.1667, 0.2581], ["H", 0.8333, 0.5, 0.2581], ["H", 0.0, 0.8333, 0.2581], ["H", 0.0, 0.3333, 0.2581], ["O", 0.3943, 0.3563, 0.9171], ["O", 0.0872, 0.9705, 0.7747], ["O", 0.0671, 0.3683, 0.7403], ["Si", 0.6465, 0.9091, 0.7008], ["Si", 0.8244, 0.6742, 0.9317], ["Si", 0.3752, 0.8682, 0.8396], ["O", 0.1214, 0.0242, 0.7175], ["O", 0.4677, 0.7098, 0.7825], ["Si", 0.5353, 0.4498, 0.7436], ["O", 0.1669, 0.3172, 0.6396], ["O", 0.466, 0.5387, 0.874], ["O", 0.8578, 0.9056, 0.8351], ["Si", 0.1294, 0.1325, 0.7844], ["Si", 0.6643, 0.1102, 0.8122], ["O", 0.1256, 0.9626, 0.8478], ["O", 0.3407, 0.6699, 0.9649], ["O", 0.9648, 0.5241, 0.7288], ["Si", 0.1056, 0.5315, 0.7435], ["O", 0.6031, 0.3901, 0.8757], ["O", 0.3472, 0.1955, 0.9656], ["O", 0.0467, 0.1687, 0.8544], ["O", 0.7857, 0.0045, 0.9174], ["O", 0.4671, 0.5311, 0.724], ["O", 0.6805, 0.8426, 0.9655], ["Si", 0.4775, 0.3039, 0.6515], ["O", 0.7977, 0.9486, 0.6844], ["O", 0.9611, 0.4788, 0.9627], ["Si", 0.8695, 0.1714, 0.9284], ["Si", 0.3539, 0.5596, 0.8536], ["Si", 0.8636, 0.5931, 0.7224], ["O", 0.6385, 0.3401, 0.6352], ["O", 0.9712, 0.9901, 0.6365], ["O", 0.6475, 0.9075, 0.7361], ["O", 0.9126, 0.0909, 0.741], ["O", 0.2088, 0.3373, 0.9633], ["O", 0.8731, 0.169, 0.9638], ["Si", 0.8128, 0.4044, 0.9427], ["Si", 0.2373, 0.7856, 0.6565], ["Si", 0.2273, 0.3373, 0.6729], ["O", 0.7151, 0.0829, 0.78], ["O", 0.6749, 0.3423, 0.9645], ["O", 0.0133, 0.9975, 0.9643], ["Si", 0.9064, 0.0725, 0.8306], ["O", 0.371, 0.956, 0.8665], ["Si", 0.6744, 0.8428, 0.9302], ["O", 0.0199, 0.2498, 0.9088], ["O", 0.198, 0.4522, 0.8688], ["O", 0.24, 0.1823, 0.812], ["O", 0.9835, 0.8035, 0.9226], ["O", 0.262, 0.7756, 0.9212], ["O", 0.187, 0.2351, 0.7562], ["O", 0.6812, 0.8457, 0.6353], ["O", 0.2856, 0.5032, 0.6821], ["Tm", 0.343, 0.1146, 0.7112], ["O", 0.8262, 0.5582, 0.6873], ["O", 0.1013, 0.2381, 0.6964], ["O", 0.7906, 0.8711, 0.7789], ["Si", 0.0679, 0.7968, 0.8314], ["O", 0.0114, 0.6846, 0.8583], ["O", 0.511, 0.1957, 0.6761], ["O", 0.9194, 0.338, 0.8641], ["O", 0.8673, 0.6704, 0.6365], ["O", 0.2761, 0.6367, 0.7288], ["Tm", 0.7879, 0.4245, 0.8534], ["O", 0.5066, 0.7554, 0.6928], ["Si", 0.4915, 0.5887, 0.7976], ["Tm", 0.3313, 0.793, 0.7723], ["Si", 0.3918, 0.8043, 0.9418], ["Si", 0.5089, 0.0471, 0.6677], ["O", 0.8284, 0.1308, 0.6374], ["O", 0.2052, 0.0345, 0.9182], ["O", 0.3504, 0.1669, 0.6329], ["O", 0.3195, 0.245, 0.8668], ["O", 0.7979, 0.2735, 0.9221], ["Si", 0.0684, 0.2237, 0.7314], ["Tm", 0.1805, 0.859, 0.892], ["O", 0.7104, 0.5304, 0.7388], ["O", 0.4895, 0.4584, 0.6374], ["O", 0.7126, 0.7207, 0.9187], ["O", 0.6851, 0.2648, 0.8199], ["Si", 0.9311, 0.5963, 0.659], ["O", 0.224, 0.8163, 0.8181], ["O", 0.649, 0.6562, 0.8153], ["O", 0.3545, 0.2945, 0.6783], ["O", 0.5151, 0.8038, 0.9206], ["O", 0.1799, 0.8578, 0.633], ["O", 0.4705, 0.9543, 0.9626], ["O", 0.8103, 0.5231, 0.9201], ["O", 0.3802, 0.7228, 0.849], ["Si", 0.3868, 0.6055, 0.708], ["O", 0.3468, 0.9174, 0.6787], ["O", 0.4926, 0.4853, 0.966], ["O", 0.3109, 0.7052, 0.6384], ["O", 0.9623, 0.4895, 0.6376], ["O", 0.0916, 0.6861, 0.675], ["Si", 0.0447, 0.3147, 0.8759], ["O", 0.4695, 0.2824, 0.7374], ["Si", 0.8053, 0.7908, 0.8079], ["Si", 0.1964, 0.139, 0.8458], ["Si", 0.8253, 0.983, 0.6496], ["O", 0.7657, 0.0837, 0.8357], ["O", 0.5168, 0.0113, 0.6344], ["Si", 0.1012, 0.9418, 0.9439], ["O", 0.4969, 0.9666, 0.8144], ["O", 0.258, 0.9142, 0.7435], ["O", 0.823, 0.6656, 0.9666], ["O", 0.1605, 0.8624, 0.9659], ["O", 0.9327, 0.7458, 0.8085], ["O", 0.9567, 0.7576, 0.7346], ["O", 0.3627, 0.5006, 0.8215], ["Si", 0.7714, 0.9919, 0.7607], ["Si", 0.1003, 0.9084, 0.7421], ["O", 0.4974, 0.4704, 0.7768], ["Si", 0.3572, 0.3415, 0.951], ["Si", 0.4555, 0.3852, 0.8837], ["O", 0.6198, 0.0392, 0.6901], ["O", 0.135, 0.6058, 0.7749], ["O", 0.9884, 0.1336, 0.7995]]}, "definitions": "The barrier for holes is the channel's valence edge less the insulator's, and that for electrons is the insulator's conduction edge less the channel's. By our own rule, the glass's valence edge passes over one filled level for every 20 anions, which in oxides usually puts it 0.2 to 0.7 eV under the highest, and with nitrogen can put it further. Its conduction edge passes over up to as many empty levels that are spread over fewer than ten atoms.", "run_times": ["r²SCAN and HSE06 on the channel's crystal in our DFT code (8 atoms): 8 s on 16 vCPUs (Intel Xeon).", "melt, quench and vibrations of the glass with PET-MAD, 6 runs (115 atoms): 1,721 to 2,718 s each on 4 vCPUs (AMD EPYC).", "r²SCAN relaxation of the glass in our DFT code, 6 runs (115 atoms): 211 to 540 s each on 16 vCPUs (Intel Xeon).", "levels of the glass in our DFT code, once with HSE06 and twice with dielectric-dependent PBE0, 6 runs (115 atoms): 293 to 575 s each on 16 vCPUs (Intel Xeon).", "melt and quench of the insulator on the channel with PET-MAD, 10 runs (286 atoms): 1,356 to 2,663 s each on 16 vCPUs (AMD EPYC).", "r²SCAN relaxation of the stack in our DFT code, 10 runs (382 atoms): 235 to 576 s each on 16 vCPUs (Intel Xeon)."]}